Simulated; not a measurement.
{"formula": "TeO2", "space_group": "P4_12_12", "property": "relaxed structure and formation energy", "method": {"name": "r²SCAN", "program": "our DFT code", "known_error": "On oxides and halides in our tests, it missed measured formation enthalpies by 0.07 eV per atom and volumes by 1% on average. Its competing phases and elements may have used one too. Put on one zero, their energies agreed within 0.13 meV per atom in nine of ten, but about one magnetic run in fifty ended in another state."}, "notes": ["A learned potential took the relaxation's first steps, and DFT finished it. No distortion of lower symmetry was looked for, except any that an order of spins or orbitals brings, so the crystal may be unstable against one.", "The values with spin–orbit coupling rest on a further run, with no atom moved. All the others leave it out. In our tests on six compounds, our DFT code and VASP differed by 0.01 eV per atom on average in the coupling's effect on the formation energy.", "The hull is built from a list of measured and predicted phases of these elements, in the same method. Most of those were relaxed by a learned potential and then loosely by DFT, which in a few left the potential's cell as it was.", "The formation energy is relative to trigonal Te and O₂ molecules.", "The gap in r²SCAN is typically 20 to 30% too narrow, by our tests."], "structure": {"cell": {"a": 4.845, "c": 7.704}, "sites": [["Te", "4a", 0.0299, 0.0299, 0], ["O", "8b", 0.1388, 0.262, 0.184]], "relaxed_in": "r²SCAN", "before_relaxation": {"source": "a measured one from the Crystallography Open Database", "space_group": "P4_12_12", "cell": {"a": 4.808, "c": 7.612}, "sites": [["Te", "4a", 0.0268, 0.0268, 0], ["O", "8b", 0.1386, 0.2576, 0.1862]]}}, "values": {"formation_energy_eV_per_atom": -1.056, "energy_above_hull_meV_per_atom": 0, "cohesive_energy_eV_per_atom": 3.71, "band_gap_eV": 3.43, "gap_is_direct": false, "least_direct_gap_eV": 3.5, "density_g_per_cm3": 5.86, "volume_Å3_per_atom": 15.07, "magnetic_order": "none", "formation_energy_with_spin_orbit_eV_per_atom": -1.037, "band_gap_with_spin_orbit_eV": 3.34, "least_direct_gap_with_spin_orbit_eV": 3.4, "dimensions_of_bonding": 3, "is_polar": false, "nearest_neighbours_Å": {"Te–O": 1.88}, "neighbours": {"Te": "4 O (2 at 1.88 and 2 at 2.13 Å, the nearest two 103° apart)", "O": "2 Te at 1.88 and 2.13 Å (139° apart)"}, "lowest_mixture_of_other_formulas": [{"formula": "Te4O9", "space_group": "R-3", "share_of_atoms": 0.963, "formation_energy_eV_per_atom": -1.032, "structure_is_from": "the Materials Project"}, {"formula": "Te", "share_of_atoms": 0.037}], "energy_above_that_mixture_meV_per_atom": -63}, "measured": ["Measured at an unlisted temperature: a = 4.808 Å and c = 7.612 Å (Journal of Physics C 21, 4611, 1988; COD 1530871). The relaxed volume is 2.8% larger. In the measured cell, the relaxed fractional coordinates put every atom within 0.03 Å of its measured place.", "The measured enthalpy of formation is −1.115 eV per atom, taken here to be of the form with space group P4_12_12 (quoted by Ceriotti et al., arXiv:0803.4056, 2008).", "The measured optical gap is 3.69 eV, from a Tauc plot for an indirect gap, at room temperature, by diffuse reflectance, on a powder, taken here to be of the form with space group P4_12_12 (Han et al., Materials Advances, 2024).", "The measured bulk modulus is 45.3 GPa, at 303 K, by resonant ultrasound spectroscopy, on a single crystal (Ogi et al., Physical Review B, 2004).", "The measured hardness is 3.96 GPa, a Vickers hardness, under 0.049 N, by microindentation, on a single crystal (Han et al., arXiv:2403.00495, 2024).", "The measured Debye temperature is 235 K, from elastic constants near 0 K, on a single crystal (Ledbetter et al., Journal of Applied Physics, 2004).", "The measured melting point is 1006 K (quoted by Han et al., Materials Advances, 2024).", "The measured Grüneisen parameter is about 0.9, at room temperature (assessed by White et al., Journal of Physics: Condensed Matter, 1990).", "The measured highest Raman-active phonon that isn't an LO mode is 786 cm⁻¹, at 85 K, by Raman scattering, on a single crystal (quoted by Ceriotti et al., arXiv:0803.4056, 2008).", "The measured static permittivity is 25.75, along c, at 4 K or below, by microwave whispering-gallery resonance, on a single crystal (Holt et al., arXiv:2607.08668, 2026).", "The measured static permittivity is 20.9, in the basal plane, at 4 K or below, by microwave whispering-gallery resonance, on a single crystal (Holt et al., arXiv:2607.08668, 2026).", "The measured refractive index is 2.348, for light of 1,060 nm polarised along c (quoted by Tretiakov et al., Acta Physica Polonica A, 2015).", "The measured refractive index is 2.204, for light of 1,060 nm polarised in the basal plane (quoted by Tretiakov et al., Acta Physica Polonica A, 2015).", "The measured elastic constants are C₁₁ = 55.8 GPa, C₁₂ = 51.1 GPa, C₁₃ = 22.9 GPa, C₃₃ = 106.6 GPa, C₄₄ = 26.6 GPa and C₆₆ = 65.8 GPa, at 303 K, by resonant ultrasound spectroscopy, on a single crystal (Ogi et al., Physical Review B, 2004).", "A measured enthalpy of formation is usually for about 298 K, and from the elements in their standard states. It includes zero-point motion and the heat that the compound and its elements take up from 0 K, which a calculated formation energy leaves out.", "Measured: cohesive energy 241.8 kcal/mol.", "Measured: cohesive energy 3.57 eV per atom (heats of formation).", "Measured: density 5.99 g/cm³ (tetragonal, 298 K, X-ray density).", "Measured: density 5990 kg/m³, or 5.99 g/cm³ (tetragonal 422).", "Measured: density 5.99 g/cm³ (paratellurite, 298 K).", "Measured: formation enthalpy -324.8 kJ/mol.", "Measured: formation enthalpy -323.42 kJ/mol (298 K).", "Measured: formation enthalpy -77.69 kcal/mol (298 K).", "Measured: optical gap 3.75 eV (α).", "Measured: smallest direct gap 3.79 eV (alpha-TeO2 (paratellurite), powder, diffuse reflectance spectroscopy).", "Measured: volume 14.66 Å³/atom (diffraction).", "Measured: volume 14.70 Å³/atom (diffraction)."], "notes_on_the_results": {"notes": ["Through its 4 O, Te shares corners with 4 Te (Te–O–Te 139°).", "Another structure of this formula, a measured one (COD 1520934) in space group P2_12_12_1, lies 1 meV per atom below the crystal, which counts as a tie, and its volume is about 5% larger.", "The relaxed crystal is itself among the listed phases, one from the Materials Project, and the Materials Project or the COD lists a sample in its space group.", "No moments survive from a start with parallel spins.", "The band gap is indirect, from a point near k = (0.33, 0, 0) to a point near k = (0.24, 0.24, 0). The least direct gap lies at a point near k = (0.24, 0.24, 0). Here k is in the reciprocal axes of the conventional cell."]}, "run_times": {"relaxation_and_ground_state": ["Our DFT code, r²SCAN single point, 3 runs (12 atoms): from 3 s (36 k-points) to 8 s (216 k-points) on 4 vCPUs (AMD EPYC), summing to 18 s.", "Our DFT code, r²SCAN relaxation (12 atoms, 75 k-points, 7 steps): 8 s on 4 vCPUs (AMD EPYC).", "Our DFT code, r²SCAN single point with band energies, 3 runs (12 atoms, 75 k-points): from 6 s (bands at 13 k-points) to 10 s (bands at 60 k-points) on 4 vCPUs (AMD EPYC), summing to 25 s.", "Our DFT code, r²SCAN+SOC single point with band energies (12 atoms, 36 k-points, bands at 14 k-points): 6 s on 16 vCPUs (AMD EPYC).", "Together these used 5.0 vCPU-minutes."]}}